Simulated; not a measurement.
{"formula": "PbUO2(SeO3)2", "space_group": "Pmc2_1", "property": "electric field gradients and quadrupole couplings", "method": {"name": "r²SCAN", "program": "dft", "known_error": "In our tests on 74 crystals, 83 quadrupole couplings of various elements lay typically 10% from the measured ones, and within 25% four times in five, though small ones can be far off."}, "notes": ["The gradients are for atoms at rest. Vzz is the tensor's principal value of largest size. A coupling is the size of eQVzz/h, for the isotope's tabulated quadrupole moment Q (Stone, IAEA, INDC(NDS)-0833, 2021). A site's number counts its element's sites in the structure's order. The gradients are calculated with harder PAW data than usual, which can change the gradients at elements other than U by about a tenth.", "Spin–orbit coupling is left out, which can move the gradients at and beside Pb and U. In our tests it moved some heavy elements' by next to nothing, and Bi's in Bi₂Se₃ by over half.", "The remaining notes are on the crystal's structure and ground state.", "Where empty 5f levels set the gap, that in r²SCAN can be far narrower than a hybrid functional's, and we haven't tested it against measurement.", "With spin–orbit coupling a gap in r²SCAN is usually too narrow, so it needn't be nearer the real one than the gap without."], "caution": "Some of these results are doubtful; see the notes after them.", "values": {"sites": {"Pb1": {"Vzz_1e21_V_per_m2": -24.7, "asymmetry": 0.81}, "Pb2": {"Vzz_1e21_V_per_m2": -15.8, "asymmetry": 0.93}, "U": {"Vzz_1e21_V_per_m2": 80.3, "asymmetry": 0.28, "Vzz_axis": "towards a neighbouring O"}, "Se1": {"Vzz_1e21_V_per_m2": -35.2, "asymmetry": 0.24}, "Se2": {"Vzz_1e21_V_per_m2": -36.2, "asymmetry": 0.11}, "Se3": {"Vzz_1e21_V_per_m2": -36.0, "asymmetry": 0.14}, "O1": {"Vzz_1e21_V_per_m2": 13.8, "asymmetry": 0.2, "isotope": "17O", "quadrupole_coupling_size_MHz": 8.53, "highest_NQR_line_MHz": 2.54}, "O2": {"Vzz_1e21_V_per_m2": 13.4, "asymmetry": 0.1, "isotope": "17O", "quadrupole_coupling_size_MHz": 8.31, "highest_NQR_line_MHz": 2.49}, "O3": {"Vzz_1e21_V_per_m2": 13.3, "asymmetry": 0.14, "isotope": "17O", "quadrupole_coupling_size_MHz": 8.21, "highest_NQR_line_MHz": 2.45}, "O4": {"Vzz_1e21_V_per_m2": 1.95, "asymmetry": 0.38, "isotope": "17O", "quadrupole_coupling_size_MHz": 1.21, "highest_NQR_line_MHz": 0.352}, "O5": {"Vzz_1e21_V_per_m2": 13.6, "asymmetry": 0.29, "isotope": "17O", "quadrupole_coupling_size_MHz": 8.41, "highest_NQR_line_MHz": 2.48}, "O6": {"Vzz_1e21_V_per_m2": 13.2, "asymmetry": 0.2, "isotope": "17O", "quadrupole_coupling_size_MHz": 8.16, "highest_NQR_line_MHz": 2.43}, "O7": {"Vzz_1e21_V_per_m2": 2.0, "asymmetry": 0.57, "isotope": "17O", "quadrupole_coupling_size_MHz": 1.24, "highest_NQR_line_MHz": 0.351}, "O8": {"Vzz_1e21_V_per_m2": 13.3, "asymmetry": 0.33, "isotope": "17O", "quadrupole_coupling_size_MHz": 8.25, "highest_NQR_line_MHz": 2.42}, "O9": {"Vzz_1e21_V_per_m2": 13.1, "asymmetry": 0.22, "isotope": "17O", "quadrupole_coupling_size_MHz": 8.1, "highest_NQR_line_MHz": 2.41}}}, "structure": {"cell": {"a": 11.955, "b": 5.922, "c": 11.464}, "sites": [["Pb", "2a", 0, 0.0082, 0], ["Pb", "2b", 0.5, 0.4377, 0.2003], ["U", "4c", 0.2481, 0.5039, 0.4454], ["Se", "2a", 0, 0.3531, 0.2516], ["Se", "2b", 0.5, 0.1043, 0.9326], ["Se", "4c", 0.2677, 0.1391, 0.669], ["O", "2a", 0, 0.0893, 0.1995], ["O", "2b", 0.5, 0.1993, 0.7948], ["O", "4c", 0.1073, 0.3318, 0.3503], ["O", "4c", 0.1529, 0.3249, 0.0313], ["O", "4c", 0.1652, 0.1975, 0.5692], ["O", "4c", 0.2197, 0.2508, 0.7951], ["O", "4c", 0.3463, 0.3406, 0.3589], ["O", "4c", 0.3518, 0.3509, 0.6135], ["O", "4c", 0.3902, 0.245, 0.9969]], "relaxed_in": "r²SCAN", "starting_structure": "a measured one from the Crystallography Open Database"}, "ground_state": {"method": "r²SCAN", "program": "dft", "energy_above_hull_meV_per_atom": 0, "magnetic_order": "none"}, "notes_on_the_results": {"notes": ["Where the asymmetry is near 1, Vzz's sign and axis say little.", "The remaining notes are on the crystal's structure and ground state.", "The ground state's band edges weren't searched for again with spin–orbit coupling, so its gap with that may be too wide."]}, "run_times": {"this_property": ["r²SCAN single point with electric field gradients (48 atoms, 60 k-points, 800 eV cutoff): 6.2 min on 16 vCPUs (AMD EPYC)."]}}